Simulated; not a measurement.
{"formula": "AgVF6", "space_group": "C2/m", "property": "electronic permittivity and Born charges", "method": {"name": "HSE06 perturbation theory, with the ions held, on the structure from r²SCAN", "program": "dft", "known_error": "In our tests of HSE06 on 19 crystals without moments, the electronic permittivity was typically 2% from the measured one, and at worst 35% too low."}, "notes": ["The indices and the reflectance, at normal incidence, hold well below the gap and above the vibrations, and the polarisability is by Clausius and Mossotti's relation. A single permittivity is a mean over directions, and the single index and the reflectance follow from the mean electronic permittivity. The principal indices are listed lowest first, and the birefringence is their spread.", "Tensors have x along a and y in the plane of a and b, and a Born tensor is that of the atom at its site's listed position, with a row for each direction of the field. An element's sites are numbered in the structure's order.", "The remaining notes are on the crystal's structure and ground state.", "r²SCAN puts Cu's and Ag's filled d levels too high, so such a compound's gap is typically 1 to 2 eV too narrow, and can close."], "caution": "Some of these results are doubtful; see the notes after them.", "structure": {"cell": {"a": 8.079, "b": 6.165, "c": 5.184, "beta": 116.81}, "sites": [["Ag", "2a", 0, 0, 0], ["V", "2d", 0, 0.5, 0.5], ["F", "4i", 0.271, 0, 0.4714], ["F", "8j", 0.0702, 0.2954, 0.7736]], "relaxed_in": "r²SCAN", "starting_structure": "a calculated one, made by putting other elements into a structure from the Materials Project or the Crystallography Open Database and relaxing it with the learned potential PET-OMat"}, "values": {"electronic_permittivity": 3.09, "refractive_index": 1.76, "principal_refractive_indices": [1.689, 1.791, 1.792], "birefringence": 0.103, "reflectance_below_the_gap": 0.076, "electronic_polarisability_Å3_per_formula_unit": 11.3, "electronic_permittivity_tensor": [[2.94, 0, 0.15], [0, 3.21, 0], [0.15, 0, 3.12]], "born_charges_e": [{"site": "Ag", "mean": 1.32, "tensor": [[1.2, 0, 0.14], [0, 1.45, 0], [-0.11, 0, 1.33]]}, {"site": "V", "mean": 5.51, "tensor": [[5.46, 0, -0.15], [0, 5.64, 0], [0.37, 0, 5.43]]}, {"site": "F1", "mean": -1.11, "tensor": [[-2.13, 0, -0.28], [0, -0.53, 0], [-0.39, 0, -0.66]]}, {"site": "F2", "mean": -1.16, "tensor": [[-0.6, -0.2, 0.14], [-0.21, -1.51, 0.9], [0.13, 0.95, -1.36]]}]}, "ground_state": {"method": "r²SCAN", "program": "dft", "energy_above_hull_meV_per_atom": 9, "magnetic_order": "none"}, "notes_on_the_results": {"notes": ["Where the gap without exact exchange is narrow or closed, as it is here, HSE06's electronic permittivity can be far off.", "The structure's stability wasn't tested in HSE06. In r²SCAN a vibration at Γ is imaginary, at 32i cm⁻¹.", "The remaining notes are on the crystal's structure and ground state.", "The crystal's relaxation moved far from the starting structure.", "The crystal lies 9 meV per atom above another structure of this formula, one from Alexandria in space group R-3."]}, "run_times": {"this_property": ["HSE06 single point (8 atoms, 72 k-points): 11 s on 16 vCPUs (AMD EPYC).", "HSE06 DFPT permittivity and Born charges with their ground state (8 atoms, 72 k-points, further k-points of its own for the field's response): 64 s on 16 vCPUs (AMD EPYC).", "Together these used 20 vCPU-minutes."]}}